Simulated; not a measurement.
{"formula": "GeSe", "space_group": "Pnma", "property": "the cohesive energy, and the share of it that comes from correlation", "method": {"name": "AFQMC on cohesion, starting from the crystal as relaxed in r²SCAN+rVV10", "program": "Our DFT code; VASP 6.6.1", "as_run": ["Our DFT code calculated the energy by auxiliary-field quantum Monte Carlo (AFQMC) for the structure that r²SCAN+rVV10 relaxed, in a supercell of 16 atoms at one k-point, with a basis made from PBEsol's orbitals. VASP carried it to the infinite crystal by the random-phase approximation (RPA) on Hartree–Fock orbitals."], "by_quantity": ["cohesive energy: AFQMC"], "in_general": "Auxiliary-field quantum Monte Carlo (AFQMC), without a constraint, in a supercell of up to 168 electrons, carried to the infinite crystal by Hartree–Fock and the random-phase approximation (RPA). It leaves out vibrations and spin–orbit coupling. Our DFT code does the random walk, with harder atomic datasets than a ground state's, at their own cutoff. VASP gives Hartree–Fock and the RPA. Our own scripts choose the supercells, extrapolate in the basis and the k-mesh, and add the parts.", "caveats": ["The error is judged from tests against measurements, the walk's noise and the supercell's shape."]}, "notes": ["Our DFT code calculated the energy by auxiliary-field quantum Monte Carlo (AFQMC) for the structure that r²SCAN+rVV10 relaxed, in a supercell of 16 atoms at one k-point, with a basis made from PBEsol's orbitals. VASP carried it to the infinite crystal by the random-phase approximation (RPA) on Hartree–Fock orbitals.", "The error is judged from tests against measurements, the walk's noise and the supercell's shape. Much of it cancels between two forms of one formula, whose corrections have differed by about 0.02 eV per atom in our runs. The walk had 260 orbitals, and was carried to a complete basis by walking with more for each electron in a cell of 8 atoms. The last part of that way is by a rule that we fitted on smaller crystals and free atoms. It adds 0.38 eV per atom to the crystal's energy, which the free atoms' calculated part largely cancels."], "caution": "Some of these results are doubtful; see the notes after them.", "structure": {"cell": {"a": 10.957, "b": 3.798, "c": 4.547}, "sites": [["Ge", "4c", 0.1242, 0.25, 0.1164], ["Se", "4c", 0.3518, 0.25, 0.9896]], "relaxed_in": "r²SCAN+rVV10", "starting_structure": "a measured one from the Crystallography Open Database"}, "values": {"cohesive_energy_by_AFQMC_in_eV_per_atom": 3.5, "correction_by_AFQMC_to_the_cohesive_energy_in_eV_per_atom": -0.09, "share_of_the_cohesive_energy_that_comes_from_correlation_in_%": 57}, "notes_on_the_results": {"notes": ["Cohesive energy by AFQMC: 3.50 ± 0.08 eV per atom, from free atoms that are calculated in the same way, without zero-point motion.", "r²SCAN+rVV10 itself gives 3.59 eV per atom, so the correction by AFQMC is −0.09 ± 0.08.", "That correction is under twice its error, so it doesn't quite settle whether the two methods disagree.", "On the same structure, Hartree–Fock gives 1.51 eV per atom, and with the RPA's correlation on its orbitals it gives 3.01. The walk adds 0.49 to that, since the RPA overstates the free atoms' correlation more than the crystal's. So correlation gives 57 ± 1% of the cohesive energy.", "All of these leave out spin–orbit coupling, which lowers a free atom of Ge or Se. That would make a measured cohesive energy lower by up to 0.12 eV per atom, which the error doesn't include."], "on_the_method": {"uncertainty_of_the_calculation": {"cohesive energy": "0.08 eV per atom"}}}, "run_times": {"this_calculation": ["Our DFT code, PBEsol ground state (8 atoms, 24 k-points): 7 s on 4 vCPUs (Intel Xeon).", "Our DFT code, free-projection AFQMC energy with its PBEsol orbitals, 2 runs (1 k-point): 12 min (8 atoms, 40 correlated electrons, 240 orbitals, statistical error of 0.8 meV per atom) and 36 min (16 atoms, 80 correlated electrons, 260 orbitals, statistical error of 0.7 meV per atom) on 32 vCPUs.", "Our DFT code, free-projection AFQMC energy with its PBEsol orbitals (8 atoms, 1 k-point, 40 correlated electrons, 130 orbitals, statistical error of 1.0 meV per atom): 3.1 min on 16 vCPUs (AMD EPYC)."]}}